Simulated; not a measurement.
{"series": "Knocking the modifier's own atom off bare Al(111), along the normal (1 in the cell, or 1.2 per nm²)", "what_changes": "the modifier, and with it the site", "about": "These values are gathered from the members' own records, and the series may have further members that aren't given here. A pair of members is compared in the methods that have both. The methods disagree on it if two put it in opposite orders, each by more than any stated margin, and it's otherwise too close to tell if one is within that margin. Signs are counted likewise. A percentage is null where the mean size is within the margin. Agreement between methods doesn't show that they're right.", "quantities": [{"quantity": "the least kick that takes it off, in eV", "methods_and_checks": ["Molecular dynamics in r²SCAN in VASP, on few k-points, with each threshold found to within 3%. Where surfaces are compared, each has one site, chosen for its few bonds to the host, and beside a foreign atom if any is. It needn't be the easiest site. A group's atoms all get the same velocity, and the threshold for a recoil of just one of them could be quite different. A sample was searched again in other functionals. Three thresholds in r²SCAN were checked against electron-beam damage. A threshold's largest part is the energy to free an atom, which was checked by 24 elements' cohesive energies, without zero-point or spin–orbit terms. In r²SCAN those are a mean of 0.36 eV (6%) off, and the differences between elements 0.51 eV (25%), of which 94% have the right sign. The three thresholds meet the marks that were set beforehand, but those differences miss theirs, of 20%, so a comparison between elemental solids is rough."], "members": [{"member": "added Br: Br from atom 60, with 1 bond to Al", "note": "BrAl leaves.", "r²SCAN": 3.55}, {"member": "added Cl: Cl from atom 60, with 1 bond to Al", "note": "Its own record lists doubts.", "r²SCAN": 4.58}, {"member": "added F: F from atom 60, with 1 bond to Al", "note": "Its own record lists doubts.", "r²SCAN": 6.31}, {"member": "added O: O from atom 60, with 3 bonds to Al", "r²SCAN": 8.26}]}, {"quantity": "the frozen removal energy, in eV", "methods_and_checks": ["In VASP, on few k-points. The energy to take the kicked atoms far away with every atom frozen, theirs and the slab's, as single points on the r²SCAN structure. The slab and the free atoms are each neutral, and each the lowest that a few starting spins led to. The other methods start from r²SCAN's electronic states, and only rVV10 has long-range dispersion. Nothing relaxes, so it's more than a desorption energy. It can't be measured."], "members": [{"member": "added Br: Br from atom 60, with 1 bond to Al", "r²SCAN": 3.07, "r²SCAN+rVV10": 3.18, "PBEsol": 3.21, "RPBE": 2.73}, {"member": "added Cl: Cl from atom 60, with 1 bond to Al", "note": "Its own record lists doubts.", "r²SCAN": 3.54, "r²SCAN+rVV10": 3.63, "PBEsol": 3.74, "RPBE": 3.29}, {"member": "added F: F from atom 60, with 1 bond to Al", "note": "Its own record lists doubts.", "r²SCAN": 5.26, "r²SCAN+rVV10": 5.29, "PBEsol": 5.53, "RPBE": 5.02}, {"member": "added O: O from atom 60, with 3 bonds to Al", "r²SCAN": 7.41, "r²SCAN+rVV10": 7.47, "PBEsol": 7.76, "RPBE": 6.83}], "agreement": {"margin": 0.1, "all methods": {"on_each_member's_sign": {"agree": 4, "disagree": 0}, "on_each_pair's_order": {"agree": 6, "disagree": 0}}, "r²SCAN+rVV10 against r²SCAN": {"on_each_member's_sign": {"agree": 4, "disagree": 0}, "on_each_pair's_order": {"agree": 6, "disagree": 0}, "mean_difference": 0.0725, "mean_absolute_difference_as_percent_of_the_mean_size": 1.5, "mean_absolute_difference_in_changes_between_members_as_percent_of_their_mean_size": 1.8}, "PBEsol against r²SCAN": {"on_each_member's_sign": {"agree": 4, "disagree": 0}, "on_each_pair's_order": {"agree": 6, "disagree": 0}, "mean_difference": 0.24, "mean_absolute_difference_as_percent_of_the_mean_size": 5.0, "mean_absolute_difference_in_changes_between_members_as_percent_of_their_mean_size": 4.7}, "RPBE against r²SCAN": {"on_each_member's_sign": {"agree": 4, "disagree": 0}, "on_each_pair's_order": {"agree": 6, "disagree": 0}, "mean_difference": -0.353, "mean_absolute_difference_as_percent_of_the_mean_size": 7.3, "mean_absolute_difference_in_changes_between_members_as_percent_of_their_mean_size": 7.5}}}]}